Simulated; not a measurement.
{"material": "I4/m Zr₅Te₄(100) on Pnma GeSe(001)", "family": "metals on semiconductors and insulators", "design": {"substrate": "GeSe", "film": "Zr5Te4", "fit": 1}, "method": "One abrupt interface between two stoichiometric slabs in vacuum, at 0 K, with the film strained to the substrate. Indices are on the axes of each space group's standard setting. Each crystal was relaxed beforehand in r²SCAN+rVV10 in VASP. The learned potential PET-MAD ranked its faces and endings, and with D3 chose the arrangement, and but for magnetic metals and some other magnets set the film's thinning and inner displacements and each slab's far face, which DFT holds as they are. r²SCAN+rVV10 in our DFT code (PAW, 480 eV, dipole correction) relaxed up to 6 Å on each side of the interface, and the same atoms of each slab alone, for up to three pairs of endings. The values are those of the pair with the highest work of separation less the cost of its two cuts, which is the potential's less what the bare slabs gain in DFT. Band edges are those of the unstrained bulk crystals in HSE06, plus any spin–orbit shift from r²SCAN in VASP, lined up by the atoms' potentials in each slab's middle, and followed to the interface along any field there.", "check_against_measurements": {"summary": "The barriers were compared with published measurements on 249 pairs, whatever face was measured and with a pair's two barriers related by its measured gap, and were 0.45 eV off for electrons and 0.53 for holes (root mean square), with the largest misses on wide gaps. Their differences between two substrates under one metal beat predicting none, though for electrons only narrowly without the gaps of over 5 eV, but those between two metals on one substrate didn't: they were 0.44 eV off against 0.38, though 70% of those measured at 0.2 eV or more had the right sign. The works were compared with those of 62 pairs, mostly from liquid drops on ceramics or glass and then raised by 28% (the median by which the solid metals' calculated surface energies exceed their liquids' measured surface tensions), and were 0.76 J/m² too high on average, most of all on nitrides, SiC and diamond, and their differences were worse than predicting none (1.04 against 0.54 J/m²). The dipole is unchecked. Where two metals' barriers were calculated to differ by 0.65 eV or more, the measured difference was typically a third of that, so a ranking of metals is the calculation's, and may not hold in real contacts. The 25 electron barriers that were calculated at 0.6 eV or less, with 1.5 eV or more for holes, were 0.5 eV too low on average. About a fifth of the library was added after this comparison: most of its magnets, ordered alloys and semimetals, every crystal of over 24 atoms, and those with Pr, Nd or a noble gas. Eleven electron barriers with those metals, seven of them Cr's, were then 0.77 eV off, or 0.43 without Cr on BN, which was 2.2 eV too low. Three more were stopped unfinished.", "properties": {"electron barrier": {"bar": "missed, with an error in a change of substrate of 0.63 eV, against a bar of 0.40 and 1.31 for predicting no change", "least_change_taken_as_resolved": "0.65 eV"}, "hole barrier": {"bar": "missed, with an error in a change of substrate of 0.80 eV, against a bar of 0.40 and 1.71 for predicting no change", "least_change_taken_as_resolved": "0.8 eV"}}, "failed": {"a barrier's change between two metals on one substrate": "an error of 0.44 eV, against a bar of 0.40 and 0.38 for predicting no change", "work of separation": "an error in a change of 1.04 J/m², against a bar of 0.45 and 0.54 for predicting no change"}}, "known_limit": "Against measurements of liquid metals on crystals with a gap, this method's works of separation did worse than predicting no change. They are those of ideal, clean faces, and can be many times the measured ones, above all on diamond, SiC and nitrides.", "warnings": ["Nothing tests how far the two crystals would react in time, or whether this interface could be grown. Other faces, endings or oxygen contents can give very different values."], "caution": "Some of these results are doubtful; see the notes after them.", "substrate": {"formula": "GeSe", "space_group": "Pnma", "lattice_lengths_A": [10.904, 3.785, 4.571], "face": "(001)", "cells_in_the_ending": 1, "outer_planes_before_relaxing": "Ge, Se₂ at 1.8 Å, Ge at 2.3 Å", "on_the_relaxed_bare_face": "each element's outermost atom lies at a depth of 0.0 Å for Ge and 1.2 Å for Se", "hse06_gap_eV": 1.33, "r2scan_rvv10_gap_without_spin_orbit_coupling_eV": 1.04, "spin_orbit_coupling_included": true, "bare_ionisation_energy_eV": 4.86, "bare_electron_affinity_eV": 3.53}, "film": {"formula": "Zr5Te4", "space_group": "I4/m", "lattice_lengths_A": [10.804, 10.804, 3.87], "face": "(100)", "cells_in_the_ending": 1, "outer_planes_before_relaxing": "Te, Zr at 1.0 Å, Zr at 1.6 Å, Te at 2.5 Å", "on_the_relaxed_bare_face": "each element's outermost atom lies at a depth of 0.0 Å for Te and 1.1 Å for Zr", "note": "The lattice lengths are the unstrained crystal's, and the bare levels the strained film's.", "bare_work_function_eV": 3.45}, "fit": "1 cell of Zr₅Te₄(100) on 1 of GeSe(001), with [001] along [010], in 41.3 Å² and 67 atoms; the film is strained by +0.9% and −2.2% in the plane and +0.5% along its normal", "values": {"electron_barrier_eV": 0.53, "hole_barrier_eV": 0.8, "work_of_separation_J_per_m2": 0.82, "shortest_distance_across_A": 2.96, "interface_dipole_eV": -0.61}, "standard_errors": {}, "definitions": {"electron_barrier_eV": "The substrate's conduction edge less the Fermi level.", "hole_barrier_eV": "The Fermi level less the substrate's valence edge.", "work_of_separation_J_per_m2": "The energy to part the interface into two relaxed slabs, with the film still strained.", "shortest_distance_across_A": "The shortest distance between an atom of the substrate and one of the film.", "interface_dipole_eV": "How far joining raises the film's levels against the substrate's, from where a common vacuum level puts them."}, "search": ["the learned potential PET-MAD, with D3's dispersion, relaxed 32 placings, and has a work of separation of 0.92 J/m² for this one", "GeSe ends, before relaxing and in one cell of its face, in Ge, Se₂ at 1.8 Å, Ge at 2.3 Å", "Zr₅Te₄ ends, before relaxing and in one cell of its face, in Te, Zr at 1.0 Å, Zr at 1.6 Å, Te at 2.5 Å"], "other_endings": [], "bonding": "shortest distance across 2.96 Å (Zr–Se, the film's atom first); contacts within 1.17 times their covalent radii and 0.7 Å of both atoms' shortest: Zr–Se 7.3 per nm² at 2.96–2.99 Å, Zr–Ge 4.8 per nm² at 3.06 Å", "structure": {"cell_A": [[3.785, 0.0, 0.0], [0.0, 10.904, 0.0], [0.0, 0.0, 53.76]], "symbols": "Ge Se Se Ge Ge Se Se Ge Ge Se Se Ge Ge Se Se Ge Ge Se Se Ge Ge Se Se Ge Ge Se Se Ge Ge Se Se Ge Ge Se Se Ge Ge Se Se Ge Te Zr Zr Te Zr Te Zr Zr Te Te Zr Zr Te Zr Te Zr Zr Te Te Zr Zr Te Zr Te Zr Zr Te", "substrate_atoms": 40, "positions_from_the_learned_potential_A": [[2.84, 0.51, 6.8], [0.95, 1.53, 8.16], [2.84, 9.2, 8.08], [0.94, 4.1, 8.62], [0.94, 9.58, 9.76], [2.84, 3.81, 10.29], [0.95, 7.09, 10.37], [2.84, 1.29, 10.94], [2.84, 6.82, 12.07], [0.95, 1.61, 12.63], [2.84, 9.29, 12.73], [0.95, 4.11, 13.21], [0.95, 9.56, 14.43], [2.84, 3.84, 14.91], [0.95, 7.06, 15.02], [2.84, 1.34, 15.5], [2.84, 6.8, 16.72], [0.95, 1.61, 17.2], [2.84, 9.29, 17.3], [0.95, 4.11, 17.78], [0.95, 9.56, 19.0], [2.84, 3.84, 19.48], [0.95, 7.06, 19.59], [2.84, 1.34, 20.07], [2.84, 6.8, 21.29], [0.95, 1.61, 21.77], [2.84, 9.29, 21.87], [0.95, 4.11, 22.35], [0.95, 9.56, 23.58], [2.84, 3.84, 24.06], [0.95, 7.02, 24.16], [2.84, 1.38, 24.64], [2.84, 6.76, 25.84], [0.95, 1.66, 26.38], [2.84, 9.26, 26.28], [0.94, 4.05, 27.24], [0.95, 9.96, 27.82], [2.83, 3.89, 29.02], [0.95, 7.79, 29.3], [2.85, 7.2, 30.89], [2.84, 1.51, 46.96], [0.95, 10.53, 45.83], [0.95, 2.8, 45.18], [2.84, 8.74, 44.56], [2.84, 0.88, 43.86], [2.84, 4.01, 43.35], [0.95, 9.68, 42.51], [0.95, 2.32, 41.83], [0.95, 6.92, 41.53], [2.84, 0.29, 40.84], [2.84, 4.94, 40.58], [2.84, 8.42, 39.92], [0.95, 3.3, 39.07], [0.95, 6.34, 38.48], [0.95, 9.37, 37.9], [2.84, 4.26, 37.05], [2.84, 7.73, 36.39], [2.84, 1.48, 36.13], [0.95, 5.74, 35.42], [0.95, 10.41, 35.16], [0.95, 2.94, 34.44], [2.84, 8.79, 33.7], [2.84, 0.88, 33.03], [2.84, 3.9, 32.47], [0.95, 9.55, 31.59], [0.95, 2.44, 30.75], [2.84, 0.3, 30.03]], "relaxed_positions_A": [[2.84, 0.51, 6.8], [0.95, 1.53, 8.16], [2.84, 9.2, 8.08], [0.94, 4.1, 8.62], [0.94, 9.58, 9.76], [2.84, 3.81, 10.29], [0.95, 7.09, 10.37], [2.84, 1.29, 10.94], [2.84, 6.82, 12.07], [0.95, 1.61, 12.63], [2.84, 9.29, 12.73], [0.95, 4.11, 13.21], [0.95, 9.56, 14.43], [2.84, 3.84, 14.91], [0.95, 7.06, 15.02], [2.84, 1.34, 15.5], [2.84, 6.8, 16.72], [0.95, 1.61, 17.2], [2.84, 9.29, 17.3], [0.95, 4.11, 17.78], [0.95, 9.56, 19.0], [2.84, 3.84, 19.48], [0.95, 7.06, 19.59], [2.84, 1.34, 20.07], [2.84, 6.8, 21.29], [0.95, 1.61, 21.77], [2.84, 9.29, 21.87], [0.95, 4.11, 22.35], [0.95, 9.56, 23.58], [2.84, 3.84, 24.06], [0.95, 7.01, 24.11], [2.84, 1.38, 24.67], [2.84, 6.77, 25.81], [0.95, 1.69, 26.38], [2.84, 9.27, 26.19], [0.94, 4.07, 27.29], [0.95, 9.91, 27.81], [2.83, 3.84, 29.05], [0.95, 7.72, 29.24], [2.84, 7.21, 30.89], [2.84, 1.55, 46.99], [0.95, 10.57, 45.86], [0.95, 2.85, 45.21], [2.84, 8.78, 44.59], [2.84, 0.93, 43.89], [2.84, 4.05, 43.38], [0.95, 9.72, 42.54], [0.95, 2.36, 41.86], [0.95, 6.97, 41.56], [2.84, 0.34, 40.86], [2.84, 4.98, 40.61], [2.84, 8.47, 39.94], [0.95, 3.35, 39.09], [0.95, 6.38, 38.51], [0.95, 9.41, 37.92], [2.84, 4.3, 37.08], [2.84, 7.77, 36.41], [2.84, 1.52, 36.16], [0.95, 5.78, 35.45], [0.95, 10.42, 35.18], [0.95, 3.02, 34.51], [2.84, 8.8, 33.71], [2.84, 0.89, 33.05], [2.84, 3.94, 32.49], [0.95, 9.52, 31.59], [0.95, 2.37, 30.83], [2.84, 0.25, 30.05]], "largest_force_eV_per_A": 0.029}, "notes_on_the_results": {"warnings": ["The calculated cell of GeSe differs in shape from its measured one by over 5%, so the fit and the strains may not be the real crystal's."]}, "run_times": ["structure search with the learned potential PET-MAD and D3 (67 atoms): 147 s on 16 vCPUs (AMD EPYC).", "r²SCAN+rVV10 potentials and edges of a bulk crystal in our DFT code (8 atoms): 7 s on 16 vCPUs (AMD EPYC).", "HSE06 band edges of a bulk crystal in our DFT code (8 atoms): 10 s on 16 vCPUs (AMD EPYC).", "r²SCAN+rVV10 relaxation of a slab in our DFT code, 3 runs (27 to 67 atoms): 46 to 189 s each on 16 vCPUs (Intel Xeon).", "r²SCAN+rVV10 single point of a slab in our DFT code, 3 runs (27 to 67 atoms): 36 to 184 s each on 16 vCPUs (Intel Xeon)."]}